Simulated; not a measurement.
{"formula": "ScZr4S8", "space_group": "R-3m", "property": "Bader charges", "method": {"name": "r²SCAN, with Bader's analysis of the density", "program": "our DFT code", "known_error": "In our tests on over 100 crystals, our DFT code's and VASP's mean charges of an element differed by 0.01 e in the median, and by about 0.3 e at most, in perchlorates, where our DFT code's match a calculation with all the electrons."}, "notes": ["Sites are numbered by element in the order of the structure's list, and are given only where an element's atoms differ by 0.05 e or more.", "A Bader charge is not an oxidation state: in a salt it's usually smaller, and in an alloy it also counts how the atoms share the space.", "Our own script averages the atoms' charges, and gives any maximum of the density on a bond between two like atoms of a non-metal or metalloid to those atoms.", "Electrons between the atoms, as in an electride, count as an atom's unless the density has a maximum there."], "values": {"mean_charges_e": {"Sc": 1.78, "Zr": 2.03, "S": -1.24}, "charges_of_unlike_sites_e": {"Zr1": 1.96, "Zr2": 2.05, "S1": -1.14, "S2": -1.27}, "mean_basin_volumes_Å3": {"Sc": 10.4, "Zr": 12.8, "S": 27.0}}, "structure": {"cell": {"a": 7.264, "c": 18.217}, "sites": [["Sc", "3a", 0, 0, 0], ["Zr", "3b", 0, 0, 0.5], ["Zr", "9d", 0.5, 0, 0.5], ["S", "6c", 0, 0, 0.2466], ["S", "18h", 0.1662, 0.8338, 0.5843]], "relaxed_in": "r²SCAN", "starting_structure": "a calculated one from the Alexandria database"}, "ground_state": {"method": "r²SCAN", "program": "our DFT code", "energy_above_hull_meV_per_atom": 6, "magnetic_order": "none"}, "run_times": {"this_property": ["Our DFT code, r²SCAN single point with Bader charges (13 atoms, 7×7×7 k-mesh): 26 s on 4 vCPUs (AMD EPYC)."]}}